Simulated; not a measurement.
{"formula": "TeI4", "space_group": "I4_1/amd", "property": "relaxed structure and ground state", "method": {"name": "RPBE", "program": "dft", "in_general": "The crystal is relaxed with density functional theory in a plane-wave PAW code, using RPBE, a GGA functional, with spin. DFT starts from a learned potential's guess (PET-MAD or PET-OMat) where that lies near the starting structure, and from the starting structure too where the guess goes far. A few collinear magnetic orders are tried wherever a moment survives, and the relaxation keeps the starting symmetry unless such an order lowers it. All this is at 0 K, for perfectly ordered crystals, without zero-point energy, spin–orbit coupling, a Hubbard U or long-range dispersion forces.", "caveats": ["Spin–orbit coupling, which is left out, may narrow this gap. In our tests on 207 iodides, pooled over methods from PBE and r²SCAN to hybrids and G₀W₀, it took 0.2 eV off the gap in the median, and up to 0.5."]}, "caution": "Some of these results are doubtful; see the notes after them.", "values": {"volume_Å3_per_atom": 70.22, "density_g_per_cm3": 3.0, "formation_energy_eV_per_atom": -0.139, "band_gap_eV": 2.0, "least_direct_gap_eV": 2.0, "magnetic_order": "none"}, "structure": {"origin_choice": 2, "cell": {"a": 20.575, "c": 13.271}, "sites": [["Te", "16h", 0, 0.1278, 0.2405], ["I", "16h", 0, 0.1436, 0.4917], ["I", "16h", 0, 0.1374, 0.0292], ["I", "32i", 0.1013, 0.0364, 0.2517]], "relaxed_in": "RPBE", "starting_structure": "a calculated one from the Materials Project", "before_relaxation": {"space_group": "I4_1/amd", "origin_choice": 2, "cell": {"a": 17.337, "c": 12.095}, "sites": [["Te", "16h", 0, 0.1116, 0.23], ["I", "16h", 0, 0.124, 0.5014], ["I", "16h", 0, 0.1259, 0.0015], ["I", "32i", 0.1201, 0.0045, 0.2399]]}}, "notes_on_the_results": {"notes": ["Relaxed TeI₄: space group I4_1/amd, 40 atoms in the primitive cell, 70.22 Å³ per atom, 3.00 g/cm³", "Neighbours: Te has 6 I (3 at 2.81, 2 at 3.34 and 1 at 3.35 Å). I1 has 3 Te (2 at 3.34 and 1 at 3.35 Å). I2 has 1 Te at 2.81 Å. I3 has 1 Te at 2.81 Å.", "The strongest bonds, judged by their lengths, form separate Te₄I₁₆ groups, and the shortest contact between those is I–I at 5.24 Å.", "DFT ends in this structure from a learned potential's guess, which lay near the starting structure.", "Formation energy: −0.139 eV per atom, from trigonal Te (space group P3_121) and solid I₂ (space group Cmce).", "Magnetism: no moments survive from a start with parallel spins.", "Band gap (RPBE): 2.00 eV, direct, at a point near k = (0, 0, 0.5). Spin–orbit coupling, which is left out, may narrow this gap. In our tests on 207 iodides, pooled over methods from PBE and r²SCAN to hybrids and G₀W₀, it took 0.2 eV off the gap in the median, and up to 0.5. Here k is in the reciprocal axes of the conventional cell."], "on_the_method": {"caveats": ["Its layers, chains or molecules are all but unbound in this functional, so its volume probably depends on where the relaxation stopped."]}}, "run_times": {"this_calculation": ["The learned potential PET-MAD, first guess at the structure, which DFT may not use (40 atoms): 12 s on 4 vCPUs (AMD EPYC).", "RPBE single point (40 atoms, 2×2×2 k-mesh, spin-polarised): 63 s on 4 vCPUs (AMD EPYC).", "RPBE relaxation, 3 runs (40 atoms): from 24 s (4 k-points, 2 steps) to 94 s (2×2×2 k-mesh, 10 steps) on 16 vCPUs (AMD EPYC), summing to 2.4 min.", "RPBE single point with band energies, 2 runs (40 atoms, 4 k-points): 38 s (bands at 14 k-points) and 45 s (bands at 13 k-points) on 16 vCPUs.", "Together these used 66 vCPU-minutes."]}}